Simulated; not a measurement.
{"formula": "Be2SnSiAs4", "space_group": "I-4", "property": "point defect", "of": {"defect": "Eu on Sn's site"}, "method": {"name": "HSE06 supercell at one k-point, with the atoms held where r²SCAN left them after a search in PBEsol, and corrected for its size", "program": "VASP 6.6.1, with our DFT code for the band gap and the permittivities, our DFT code for the step to the valence-band top, and pydefect 0.10.1 for the correction", "known_error": "Levels of a 4f shell weren't checked against measurement, but in r²SCAN Eu's lay 1.1 and 2.9 eV nearer the valence band, in two crystals, than an empirical model of spectra puts them. Any check of this hybrid's levels against measurement, here or in the notes, used r²SCAN's step from the supercell's highest filled level to the valence-band top. None was repeated with the hybrid's own step, which is used here. That step is calculated in our DFT code, and is taken to be the same in VASP."}, "notes": ["Charges from +5 to −3 were calculated, in a supercell of 48 atoms whose images lie 10.2 Å apart. There, at one mean-value k-point, away from Γ, VASP relaxed 44 defect structures with PBEsol, and then, with r²SCAN, the best at each charge that the defect held. A relaxation stops, often at its first step in the second functional, once it is predicted to gain under 4 meV more in the first or 8 meV in the second, and that gain is counted. One that runs out of steps may have up to 50 meV left. The size correction (after Kumagai and Oba) uses a static permittivity of 12.0 to 12.1 by axis.", "Where Eu has a partly filled d or f shell, its levels are less sure, since its structures and spins come from semilocal functionals, and a hybrid too can misplace such a shell. Spin–orbit coupling is left out, though it is strong in the f shell of Eu.", "Each charge's spin was set by Hund's rule. Only the nearest neighbours are listed, so longer bonds may be left out.", "The remaining notes are on the crystal's structure and ground state.", "With spin–orbit coupling a gap in r²SCAN is usually too narrow, so it needn't be nearer the real one than the gap without."], "caution": "Some of these results are doubtful; see the notes after them.", "values": {"host_band_gap_eV": 1.31, "stable_charges": [1, 0, -1, -2], "transition_levels": [{"charges": "+1/0", "above_valence_band_eV": 0.07, "below_conduction_band_eV": 1.24}, {"charges": "0/-1", "above_valence_band_eV": 0.35, "below_conduction_band_eV": 0.97}, {"charges": "-1/-2", "above_valence_band_eV": 0.92, "below_conduction_band_eV": 0.4}]}, "structure": {"cell": {"a": 5.475, "c": 10.974}, "sites": [["Be", "2a", 0, 0, 0], ["Be", "2c", 0, 0.5, 0.25], ["Sn", "2b", 0, 0, 0.5], ["Si", "2d", 0, 0.5, 0.75], ["As", "8g", 0.2164, 0.23, 0.1322]], "relaxed_in": "r²SCAN", "starting_structure": "a calculated one from the Open Quantum Materials Database"}, "ground_state": {"method": "r²SCAN", "program": "our DFT code", "energy_above_hull_meV_per_atom": 14, "magnetic_order": "none"}, "notes_on_the_results": {"notes": ["VASP then ran HSE06 on four of the defect's structures and on the perfect cell, with the atoms held. Those are the states that were stable in r²SCAN or might become so, with any other spin that lay lowest in PBEsol but that neither of the two could hold, and the hybrid hasn't tested any other charge. The valence-band top is the perfect cell's highest level, moved by HSE06's own step from its k-point to the true top, and the gap of 1.3 eV is HSE06's by our DFT code. These values leave out spin–orbit coupling, which narrows the ground state's gap by 0.10 eV. The step from the perfect cell's highest filled level to the valence-band top is 0.60 eV, by two HSE06 runs in our DFT code on r²SCAN's structures: the perfect supercell at its one k-point, and the crystal's own cell on a k-mesh. Having only one k-point shifts that level, usually downwards through the exact exchange, and counting the step from it cancels that error.", "As the Fermi level rises through the gap, the defect's charge goes from +1 to 0, then −1, then −2. (+1/0) lies 0.07 eV above the valence-band top and 1.24 eV below the conduction-band bottom. (0/−1) lies 0.35 eV above the valence-band top and 0.97 eV below the conduction-band bottom. (−1/−2) lies 0.92 eV above the valence-band top and 0.40 eV below the conduction-band bottom.", "Counting from the valence-band top, the study from r²SCAN's energies, in the same gap, has (+1/0) at 0.11 eV; (0/−1) at 0.43 eV; (−1/−2) at 1.04 eV.", "At a charge of −1, with six unpaired electrons and 94% of the atoms' spin on one Eu, it has 4 As at 2.74 to 2.92 Å, where Sn had 4 As at 2.59 Å, and lies 0.6 Å off the site. At a charge of −2, with seven unpaired electrons and 99% of the atoms' spin on one Eu, it has 4 As at 2.80 to 2.86 Å, where Sn had 4 As at 2.59 Å, and lies 0.3 Å off the site. At a charge of 0, with seven unpaired electrons and 97% of the atoms' spin on one Eu, it has 4 As at 2.72 to 2.97 Å, where Sn had 4 As at 2.59 Å, and lies 0.7 Å off the site. At a charge of +1, with six unpaired electrons and 93% of the atoms' spin on one Eu, it has 4 As at 2.73 to 3.02 Å, where Sn had 4 As at 2.59 Å, and lies 0.9 Å off the site.", "In r²SCAN another spin lay about as low at a charge of 0. The hybrid may not have been run with that spin, so such a charge may be more stable than it seems here.", "The level (+1/0) lies so near the valence-band top that the charge +1 may not be stable.", "The remaining notes are on the crystal's structure and ground state.", "At its size, the gap in r²SCAN is typically 20 to 40% too narrow, by our tests, and can be under half the real one."]}, "run_times": {"this_property": ["Our DFT code, r²SCAN single point (8 atoms, 75 k-points): 7 s on 4 vCPUs (AMD EPYC).", "Our DFT code, HSE06 single point with band energies (8 atoms, 5×5×5 k-mesh, bands at 4 k-points): 92 s on 16 vCPUs (AMD EPYC).", "Our DFT code, r²SCAN single point with band energies (8 atoms, 128 k-points, bands at 4 k-points): 9 s on 4 vCPUs (AMD EPYC).", "Our DFT code, r²SCAN DFPT Γ-point phonons, permittivity and Born charges with their ground state (8 atoms, 128 k-points, 432-point k-mesh for the density and further k-points of its own for the field's response): 82 s on 16 vCPUs (AMD EPYC).", "pydefect, finite-size charge corrections, 49 runs: 2 to 3 s each on 4 vCPUs, summing to 99 s.", "Our DFT code, HSE06 single point of the perfect supercell for the step to the valence-band top (48 atoms, 1 k-point): 8 s on 16 vCPUs (Intel Xeon).", "Our DFT code, HSE06 single point with band edges for the step to the valence-band top (8 atoms, 125 k-points): 8 s on 16 vCPUs (Intel Xeon).", "Its runs, timed or not, include those on the perfect crystal, and the semilocal search for the defect's structures."]}}